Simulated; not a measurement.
{"formula": "Ca12PdZn6", "space_group": "Im-3", "property": "relaxed structure and formation energy", "method": {"name": "r²SCAN", "program": "dft", "known_error": "On alloys and other crystals with few anions or none in our tests, it missed measured formation enthalpies by 0.05 eV per atom and volumes by 1.5% on average. Its competing phases and elements may have used any of our builds. Put on one zero, their energies agreed within 0.13 meV per atom in nine of ten, but about one magnetic run in fifty ended in another state."}, "notes": ["A learned potential took the relaxation's first steps, and DFT finished it. No distortion of lower symmetry was looked for, except any that an order of spins or orbitals brings, so the crystal may be unstable against one.", "The hull is built from a list of measured and predicted phases of these elements, in the same method. Most of those were relaxed by a learned potential and then loosely by DFT, which in a few left the potential's cell as it was.", "In our tests the cohesive energies of 22 transition metals missed by 0.4 eV per atom on average, and a compound carries its elements' errors in proportion.", "The states at the Fermi level are averaged over about 0.1 eV.", "The formation energy is relative to fcc Ca, fcc Pd (ferromagnetic in r²SCAN, unlike the real metal; the moments lower that metal by about 10 meV per Pd atom) and hcp Zn.", "Our list of phases has no other structure of this formula, so none was compared."], "structure": {"cell": {"a": 10.391}, "sites": [["Ca", "24g", 0, 0.1841, 0.2893], ["Pd", "2a", 0, 0, 0], ["Zn", "12e", 0.1208, 0, 0.5]], "relaxed_in": "r²SCAN", "before_relaxation": {"source": "a calculated one from the Alexandria database", "space_group": "Im-3", "cell": {"a": 10.405}, "sites": [["Ca", "24g", 0, 0.1836, 0.2875], ["Pd", "2a", 0, 0, 0], ["Zn", "12e", 0.1237, 0, 0.5]]}}, "values": {"formation_energy_eV_per_atom": -0.167, "energy_above_hull_meV_per_atom": 83, "cohesive_energy_eV_per_atom": 2.16, "band_gap_eV": 0.0, "states_at_fermi_level_per_eV_per_atom": 0.83, "unenhanced_sommerfeld_coefficient_mJ_per_K2_per_mol_of_atoms": 1.96, "density_g_per_cm3": 2.9, "volume_Å3_per_atom": 29.52, "magnetic_order": "none", "dimensions_of_bonding": 3, "is_polar": false, "nearest_neighbours_Å": {"Zn–Zn": 2.51, "Ca–Zn": 2.98, "Ca–Pd": 3.56}, "neighbours": {"Ca": "4 Zn (1 at 2.98, 2 at 3.17 and 1 at 3.72 Å), 1 Pd at 3.56 Å and 5 Ca (4 at 3.73 and 1 at 3.83 Å)", "Pd": "12 Ca at 3.56 Å [icosahedron]", "Zn": "1 Zn at 2.51 Å and 8 Ca (2 at 2.98, 4 at 3.17 and 2 at 3.72 Å)"}, "lowest_mixture_of_other_formulas": [{"formula": "Ca5Zn3", "space_group": "I4/mcm", "share_of_atoms": 0.737, "formation_energy_eV_per_atom": -0.191, "structure_is_from": "the Materials Project"}, {"formula": "Ca5Pd2", "space_group": "C2/c", "share_of_atoms": 0.184, "formation_energy_eV_per_atom": -0.484, "structure_is_from": "the Materials Project"}, {"formula": "CaZn", "space_group": "Pnma", "share_of_atoms": 0.079, "formation_energy_eV_per_atom": -0.252, "structure_is_by_analogy": true}], "energy_above_that_mixture_meV_per_atom": 83}, "notes_on_the_results": {"notes": ["No lower state came from starting with parallel or opposed spins."]}, "run_times": {"relaxation_and_ground_state": ["The learned potential PET-MAD, first guess at the structure, which DFT may not use (19 atoms): 12 s on 4 vCPUs (AMD EPYC).", "r²SCAN single point, 5 runs (19 atoms): from 17 s (4×4×4 k-mesh, light settings) to 3.0 min (4×4×4 k-mesh, spin-polarised, light settings) on 4 vCPUs (Intel Xeon), summing to 7.8 min.", "r²SCAN single point, 6 runs: from 6 s (19 atoms, 6×6×6 k-mesh) to 60 s (38 atoms, 32 k-points, spin-polarised, light settings) on 16 vCPUs, summing to 3.0 min.", "r²SCAN relaxation (19 atoms, 5×5×5 k-mesh, 5 steps): 18 s on 16 vCPUs (Intel Xeon).", "r²SCAN single point with band energies (19 atoms, 5×5×5 k-mesh, bands at 35 k-points): 31 s on 16 vCPUs (Intel Xeon).", "Together these used 93 vCPU-minutes."]}}